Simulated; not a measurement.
{"formula": "Ca3Cu2In4", "space_group": "C2/m", "property": "relaxed structure and formation energy", "method": {"name": "r²SCAN", "program": "dft", "known_error": "On alloys and other crystals with few anions or none in our tests, it missed measured formation enthalpies by 0.05 eV per atom and volumes by 1.5% on average. Its competing phases and elements may have used any of our builds. Put on one zero, their energies agreed within 0.13 meV per atom in nine of ten, but about one magnetic run in fifty ended in another state."}, "notes": ["A learned potential took the relaxation's first steps, and DFT finished it. No distortion of lower symmetry was looked for, except any that an order of spins or orbitals brings, so the crystal may be unstable against one.", "The hull is built from a list of measured and predicted phases of these elements, in the same method. Most of those were relaxed by a learned potential and then loosely by DFT, which in a few left the potential's cell as it was.", "In our tests the cohesive energies of 22 transition metals missed by 0.4 eV per atom on average, and a compound carries its elements' errors in proportion.", "The states at the Fermi level are averaged over about 0.1 eV.", "A label such as Ca1 counts that element's sites, in the structure's order.", "The formation energy is relative to fcc Ca, fcc Cu and tetragonal In.", "Our list of phases has no other structure of this formula, so none was compared."], "values": {"formation_energy_eV_per_atom": -0.413, "energy_above_hull_meV_per_atom": 51, "cohesive_energy_eV_per_atom": 3.04, "band_gap_eV": 0.0, "states_at_fermi_level_per_eV_per_atom": 0.4, "unenhanced_sommerfeld_coefficient_mJ_per_K2_per_mol_of_atoms": 0.93, "density_g_per_cm3": 5.4, "volume_Å3_per_atom": 24.15, "magnetic_order": "none", "dimensions_of_bonding": 3, "is_polar": false, "nearest_neighbours_Å": {"Cu–In": 2.68, "Ca–In": 3.14, "Ca–Cu": 3.16}, "neighbours": {"Ca1": "8 In (2 at 3.14, 2 at 3.34 and 4 at 3.35 Å), 4 Cu at 3.22 Å and 2 Ca at 3.77 Å", "Ca2": "4 Cu (1 at 3.16, 2 at 3.31 and 1 at 3.45 Å), 8 In (7 at 3.25 to 3.41 and 1 at 3.87 Å) and 2 Ca at 3.77 and 3.78 Å", "Cu": "3 In at 2.68 Å and 6 Ca at 3.16 to 3.45 Å", "In1": "2 Cu at 2.68 Å, 2 In at 2.91 and 3.20 Å and 6 Ca at 3.14 to 3.41 Å", "In2": "1 Cu at 2.68 Å, 3 In (2 at 2.91 and 1 at 3.20 Å) and 6 Ca (5 at 3.29 to 3.35 and 1 at 3.87 Å) [1 more Cu at 3.75 Å]"}, "lowest_mixture_of_other_formulas": [{"formula": "CaIn2", "space_group": "P6_3/mmc", "share_of_atoms": 0.467, "formation_energy_eV_per_atom": -0.594, "structure_is_from": "the Materials Project"}, {"formula": "CaCu5", "space_group": "P6/mmm", "share_of_atoms": 0.267, "formation_energy_eV_per_atom": -0.115, "structure_is_from": "the Materials Project"}, {"formula": "CaIn", "space_group": "I4/mmm", "share_of_atoms": 0.267, "formation_energy_eV_per_atom": -0.586, "structure_is_from": "the Materials Project"}], "energy_above_that_mixture_meV_per_atom": 51}, "structure": {"cell": {"a": 11.085, "b": 4.681, "c": 9.122, "beta": 113.33}, "sites": [["Ca", "2a", 0, 0, 0], ["Ca", "4i", 0.3204, 0, 0.3608], ["Cu", "4i", 0.4086, 0, 0.7355], ["In", "4i", 0.0254, 0, 0.3553], ["In", "4i", 0.2664, 0, 0.9149]], "relaxed_in": "r²SCAN", "before_relaxation": {"source": "a calculated one from the Alexandria database", "space_group": "C2/m", "cell": {"a": 11.148, "b": 4.748, "c": 9.198, "beta": 114.25}, "sites": [["Ca", "2a", 0, 0, 0], ["Ca", "4i", 0.3202, 0, 0.3598], ["Cu", "4i", 0.4113, 0, 0.7369], ["In", "4i", 0.0258, 0, 0.3563], ["In", "4i", 0.2705, 0, 0.9185]]}}, "notes_on_the_results": {"notes": ["No moments survive from a start with parallel spins."]}, "run_times": {"relaxation_and_ground_state": ["The learned potential PET-MAD, first guess at the structure, which DFT may not use (9 atoms): 11 s on 4 vCPUs (AMD EPYC).", "r²SCAN single point, 2 runs (9 atoms): 13 s (192 k-points, light settings) and 16 s (50 k-points, spin-polarised) on 4 vCPUs (AMD EPYC).", "r²SCAN single point, 2 runs (9 atoms): 10 s (192 k-points, spin-polarised, light settings) and 12 s (480 k-points) on 16 vCPUs (AMD EPYC).", "r²SCAN relaxation (9 atoms, 192 k-points, 5 steps): 13 s on 16 vCPUs (AMD EPYC).", "r²SCAN single point with band energies (9 atoms, 240 k-points, bands at 298 k-points): 20 s on 16 vCPUs (AMD EPYC).", "Together these used 17 vCPU-minutes."]}}